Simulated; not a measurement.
{"series": "Ni(CH3C(O)CHC(CH2)O)*, on the clean faces of conductors", "what_changes": "the face", "about": "These values are gathered from the members' own records, and the series may have further members that aren't given here. A pair of members is compared in the methods that have both. The methods disagree on it if two put it in opposite orders, each by more than any stated margin, and it's otherwise too close to tell if one is within that margin. Signs are counted likewise. A percentage is null where the mean size is within the margin. Agreement between methods doesn't show that they're right.", "quantities": [{"quantity": "the energy of Ni(solid) + 5 CH4(g) + 2 H2O(g) → Ni(CH3C(O)CHC(CH2)O)* + 9 H2(g), in eV", "methods_and_checks": ["Plane-wave PAW DFT. rev-vdW-DF2 made the structures and vibrations, from starts that learned potentials proposed, and r²SCAN+rVV10, optB88-vdW and RPBE are single points on those structures. optB88-vdW is close kin to rev-vdW-DF2, so their agreement shows little, and RPBE has no dispersion, so it binds large fragments too weakly. A star marks what is adsorbed. Each fragment is alone in its cell on a clean face, where a film that grows is crowded and rough. Energies are electronic, with no zero-point energy unless they say so. Against 9 binding energies of H, O and small molecules on Ru, Rh and Ir, derived from measurements, the mean absolute error was 0.33 eV (29% of the mean size) in rev-vdW-DF2, 0.49 (43%) in r²SCAN+rVV10, 0.33 (29%) in optB88-vdW and 0.29 (25%) in RPBE. In rev-vdW-DF2, all of them were too strong. RPBE's error is mostly that of NH₃ and two alkanes, which it binds too weakly or not at all. In rev-vdW-DF2, 7 differences between them of over 0.2 eV (0.61 on average) were 25% off, and 100% had the right sign. So rev-vdW-DF2 missed our pass mark (0.2 eV and 25%, with differences under 50% off and 85% right in sign). Trends between faces are barely tested. No measured case had a halogen, a precursor or a large ligand, or was on Mo or a compound. In all 26 whole reactions that were checked against tabulated enthalpies (of metal halides, carbonyls and RuO₄), all four methods put the way from the gaseous precursor to the film too far uphill, by a mean 1.6 to 1.9 eV a molecule (47% to 57% of the mean size). Their spread doesn't show this error, and how it's shared among the steps is unknown."], "members": [{"member": "Ni(111)", "rev-vdW-DF2": 5.32, "r²SCAN+rVV10": 5.52, "optB88-vdW": 5.07, "RPBE": 7.59}, {"member": "NiAl(100)", "rev-vdW-DF2": 1.57, "r²SCAN+rVV10": 2.17, "optB88-vdW": 1.28, "RPBE": 3.89}, {"member": "NiSi(010)", "rev-vdW-DF2": 3.44, "r²SCAN+rVV10": 3.7, "optB88-vdW": 3.35, "RPBE": 5.67}, {"member": "NiSi(111)", "rev-vdW-DF2": 3.52, "r²SCAN+rVV10": 3.96, "optB88-vdW": 3.32, "RPBE": 5.45}, {"member": "NiSi₂(111)", "rev-vdW-DF2": 3.81, "r²SCAN+rVV10": 4.43, "optB88-vdW": 3.61, "RPBE": 5.72}, {"member": "Ni₂Al₃(10-11)", "rev-vdW-DF2": 2.5, "r²SCAN+rVV10": 3.11, "optB88-vdW": 2.15, "RPBE": 4.7}], "agreement": {"margin": 0.05, "all methods but RPBE": {"on_each_member's_sign": {"agree": 6, "disagree": 0}, "on_each_pair's_order": {"agree": 14, "disagree": 0, "too_close_to_tell": 1}}, "all methods": {"on_each_member's_sign": {"agree": 6, "disagree": 0}, "on_each_pair's_order": {"agree": 13, "disagree": 1, "too_close_to_tell": 1}}, "r²SCAN+rVV10 against rev-vdW-DF2": {"on_each_member's_sign": {"agree": 6, "disagree": 0}, "on_each_pair's_order": {"agree": 15, "disagree": 0}, "mean_difference": 0.455, "mean_absolute_difference_as_percent_of_the_mean_size": 13.5, "mean_absolute_difference_in_changes_between_members_as_percent_of_their_mean_size": 14.5}, "optB88-vdW against rev-vdW-DF2": {"on_each_member's_sign": {"agree": 6, "disagree": 0}, "on_each_pair's_order": {"agree": 14, "disagree": 0, "too_close_to_tell": 1}, "mean_difference": -0.23, "mean_absolute_difference_as_percent_of_the_mean_size": 6.8, "mean_absolute_difference_in_changes_between_members_as_percent_of_their_mean_size": 7.1}, "RPBE against rev-vdW-DF2": {"on_each_member's_sign": {"agree": 6, "disagree": 0}, "on_each_pair's_order": {"agree": 13, "disagree": 1, "too_close_to_tell": 1}, "mean_difference": 2.14, "mean_absolute_difference_as_percent_of_the_mean_size": 63.8, "mean_absolute_difference_in_changes_between_members_as_percent_of_their_mean_size": 13.6}}}]}